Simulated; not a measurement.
{"formula": "Er2(SO4)3", "space_group": "Pbcn", "property": "Bader charges", "method": {"name": "r²SCAN, with Bader's analysis of the density", "program": "our DFT code", "known_error": "In our tests on ten compounds of lanthanides with 4f in the core, our DFT code's charge on the lanthanide was 0.03 to 0.08 e higher than VASP's, and no other element's differed by more."}, "notes": ["A Bader charge is not an oxidation state: in a salt it's usually smaller, and in an alloy it also counts how the atoms share the space.", "Our own script averages the atoms' charges, and gives any maximum of the density on a bond between two like atoms of a non-metal or metalloid to those atoms.", "The remaining notes are on the crystal's structure and ground state.", "Er is calculated as trivalent, with its 4f electrons held in the core, so their moment and levels are left out. Its PAW file is pslibrary's, regenerated with an added f projector that was set by agreement with VASP.", "The gap in r²SCAN is usually too narrow, but the 4f levels that are left out, above all Pr's and Tb's, can really lie inside a wide gap, and make the real one narrower still."], "values": {"mean_charges_e": {"Er": 2.37, "S": 4.17, "O": -1.44}, "mean_basin_volumes_Å3": {"Er": 12.9, "S": 3.4, "O": 17.5}}, "structure": {"cell": {"a": 12.711, "b": 9.167, "c": 9.251}, "sites": [["Er", "8d", 0.1178, 0.2506, 0.0372], ["S", "4c", 0, 0.5332, 0.25], ["S", "8d", 0.146, 0.1056, 0.3873], ["O", "8d", 0.0406, 0.1627, 0.4208], ["O", "8d", 0.0575, 0.3738, 0.8524], ["O", "8d", 0.076, 0.4411, 0.172], ["O", "8d", 0.1473, 0.0538, 0.9059], ["O", "8d", 0.1736, 0.1407, 0.2366], ["O", "8d", 0.2228, 0.1724, 0.4863]], "relaxed_in": "r²SCAN", "starting_structure": "a calculated one from the Materials Project"}, "ground_state": {"method": "r²SCAN", "program": "our DFT code", "energy_above_hull_meV_per_atom": 0, "magnetic_order_without_4f_moments": "none"}, "notes_on_the_results": {"notes": ["The basins leave out 9% of the cell, where the density is under 0.001 electrons per bohr³."]}, "run_times": {"this_property": ["Our DFT code, r²SCAN single point with Bader charges (68 atoms, 36 k-points): 72 s on 16 vCPUs (AMD EPYC)."]}}